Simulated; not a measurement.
{"formula": "La5V2O12", "space_group": "C2", "property": "Raman spectrum", "method": {"name": "harmonic modes at Γ, from force constants by displacements in r²SCAN+U, and Born charges and Raman tensors by perturbation theory in PBEsol, with Placzek's formula for a powder's areas at 532 nm and 300 K, off resonance", "program": "The DFT code, with our own scripts for the modes, their symmetries and their areas", "known_error": "In our tests on 11 magnets with a gap, ten of them with a U, half of 62 measured Raman lines were met within 1.2%, and nine in ten within 3.8%."}, "notes": ["Strongest means of largest area. Widths aren't calculated, and a narrow line may stand taller.", "At third order the DFT code takes a magnet only in a GGA without a U, whose gap is usually far too narrow, and the response may then be several times too large. So the lines' areas, the permittivity and any longitudinal frequency are unsettled, and nothing that rests on them counts as a value.", "Only a few kinds of bond are examined in naming a mode's motion, so it may also stretch others.", "Polar modes are given at their transverse frequencies, with only the Raman area that is scattered within about 15 cm⁻¹ of those. Their longitudinal and oblique waves scatter at other frequencies, and are left out of the lines, the total and the shares.", "Scattering by magnons is left out.", "The remaining notes are on the crystal's structure and ground state.", "r²SCAN+U can choose the wrong magnetic order, or give one to a crystal that really has none.", "A U can give moments to a compound with one d electron that really has none, as it does the metal SrVO₃, and VO₂, whose ions really pair.", "With a U, an order of the d orbitals can distort a crystal far more than it really does."], "caution": "Some of these results are doubtful; see the notes after them.", "values": {"lines_allowed_by_symmetry": 54, "strongest_line_cm-1": null, "strongest_line_percent_of_area": null, "strongest_line_efficiency_1e-9_per_cm_per_sr": null, "total_efficiency_1e-9_per_cm_per_sr": null, "lines": [{"frequency_cm-1": 34, "symmetry": "B", "area_percent_of_strongest": null, "kinetic_energy_and_motion": "La 46%, O 29%, V 25%"}, {"frequency_cm-1": 101, "symmetry": "B", "area_percent_of_strongest": null, "kinetic_energy_and_motion": "La 78%"}, {"frequency_cm-1": 105, "symmetry": "A", "area_percent_of_strongest": null, "kinetic_energy_and_motion": "La 64%, V 20%, O 16%"}, {"frequency_cm-1": 108, "symmetry": "A", "area_percent_of_strongest": null, "kinetic_energy_and_motion": "La 76%"}, {"frequency_cm-1": 114, "symmetry": "B", "area_percent_of_strongest": null, "kinetic_energy_and_motion": "La 89%"}, {"frequency_cm-1": 121, "symmetry": "A", "area_percent_of_strongest": null, "kinetic_energy_and_motion": "La 96%"}, {"frequency_cm-1": 132, "symmetry": "A", "area_percent_of_strongest": null, "kinetic_energy_and_motion": "La 98%"}, {"frequency_cm-1": 134, "symmetry": "B", "area_percent_of_strongest": null, "kinetic_energy_and_motion": "La 55%, O 31%"}, {"frequency_cm-1": 139, "symmetry": "B", "area_percent_of_strongest": null, "kinetic_energy_and_motion": "La 84%"}, {"frequency_cm-1": 143, "symmetry": "A", "area_percent_of_strongest": null, "kinetic_energy_and_motion": "La 96%"}, {"frequency_cm-1": 148, "symmetry": "A", "area_percent_of_strongest": null, "kinetic_energy_and_motion": "La 75%, V 16%"}, {"frequency_cm-1": 171, "symmetry": "B", "area_percent_of_strongest": null, "kinetic_energy_and_motion": "La 80%"}, {"frequency_cm-1": 173, "symmetry": "B", "area_percent_of_strongest": null, "kinetic_energy_and_motion": "O 49%, La 44%"}, {"frequency_cm-1": 184, "symmetry": "B", "area_percent_of_strongest": null, "kinetic_energy_and_motion": "La 49%, O 34%, V 17%"}, {"frequency_cm-1": 194, "symmetry": "A", "area_percent_of_strongest": null, "kinetic_energy_and_motion": "La 81%, O 16%"}, {"frequency_cm-1": 201, "symmetry": "B", "area_percent_of_strongest": null, "kinetic_energy_and_motion": "O 75%, La 20%"}, {"frequency_cm-1": 208, "symmetry": "B", "area_percent_of_strongest": null, "kinetic_energy_and_motion": "La 59%, O 31%"}, {"frequency_cm-1": 212, "symmetry": "A", "area_percent_of_strongest": null, "kinetic_energy_and_motion": "O 89%; turns VO₄ groups"}, {"frequency_cm-1": 242, "symmetry": "A", "area_percent_of_strongest": null, "kinetic_energy_and_motion": "O 78%, V 15%"}, {"frequency_cm-1": 257, "symmetry": "A", "area_percent_of_strongest": null, "kinetic_energy_and_motion": "O 93%; stretches La–O"}, {"frequency_cm-1": 257, "symmetry": "B", "area_percent_of_strongest": null, "kinetic_energy_and_motion": "O 68%, V 24%; turns VO₄ groups"}, {"frequency_cm-1": 269, "symmetry": "B", "area_percent_of_strongest": null, "kinetic_energy_and_motion": "O 83%; stretches La–O"}, {"frequency_cm-1": 275, "symmetry": "A", "area_percent_of_strongest": null, "kinetic_energy_and_motion": "O 87%; stretches La–O"}, {"frequency_cm-1": 277, "symmetry": "B", "area_percent_of_strongest": null, "kinetic_energy_and_motion": "O 88%; stretches La–O"}, {"frequency_cm-1": 280, "symmetry": "A", "area_percent_of_strongest": null, "kinetic_energy_and_motion": "O 81%, V 15%; stretches La–O"}, {"frequency_cm-1": 288, "symmetry": "B", "area_percent_of_strongest": null, "kinetic_energy_and_motion": "O 74%; stretches La–O"}, {"frequency_cm-1": 290, "symmetry": "A", "area_percent_of_strongest": null, "kinetic_energy_and_motion": "O 74%, V 22%; stretches La–O"}, {"frequency_cm-1": 305, "symmetry": "B", "area_percent_of_strongest": null, "kinetic_energy_and_motion": "O 95%; stretches La–O"}, {"frequency_cm-1": 308, "symmetry": "A", "area_percent_of_strongest": null, "kinetic_energy_and_motion": "O 91%; stretches La–O"}, {"frequency_cm-1": 310, "symmetry": "B", "area_percent_of_strongest": null, "kinetic_energy_and_motion": "O 83%, V 15%; stretches La–O"}, {"frequency_cm-1": 314, "symmetry": "B", "area_percent_of_strongest": null, "kinetic_energy_and_motion": "O 83%; turns VO₄ groups"}, {"frequency_cm-1": 317, "symmetry": "A", "area_percent_of_strongest": null, "kinetic_energy_and_motion": "O 92%; stretches La–O"}, {"frequency_cm-1": 334, "symmetry": "B", "area_percent_of_strongest": null, "kinetic_energy_and_motion": "O 88%; stretches La–O"}, {"frequency_cm-1": 335, "symmetry": "A", "area_percent_of_strongest": null, "kinetic_energy_and_motion": "O 93%; stretches La–O"}, {"frequency_cm-1": 348, "symmetry": "B", "area_percent_of_strongest": null, "kinetic_energy_and_motion": "O 80%, V 18%; stretches La–O"}, {"frequency_cm-1": 367, "symmetry": "A", "area_percent_of_strongest": null, "kinetic_energy_and_motion": "O 100%; bends VO₄ groups"}, {"frequency_cm-1": 375, "symmetry": "A", "area_percent_of_strongest": null, "kinetic_energy_and_motion": "O 98%; bends VO₄ groups"}, {"frequency_cm-1": 387, "symmetry": "B", "area_percent_of_strongest": null, "kinetic_energy_and_motion": "O 81%, V 17%; stretches La–O"}, {"frequency_cm-1": 400, "symmetry": "A", "area_percent_of_strongest": null, "kinetic_energy_and_motion": "O 99%; stretches La–O"}, {"frequency_cm-1": 400, "symmetry": "B", "area_percent_of_strongest": null, "kinetic_energy_and_motion": "O 84%, V 16%; bends VO₄ groups"}, {"frequency_cm-1": 420, "symmetry": "B", "area_percent_of_strongest": null, "kinetic_energy_and_motion": "O 98%; stretches La–O"}, {"frequency_cm-1": 440, "symmetry": "B", "area_percent_of_strongest": null, "kinetic_energy_and_motion": "O 81%, V 18%; stretches La–O"}, {"frequency_cm-1": 449, "symmetry": "A", "area_percent_of_strongest": null, "kinetic_energy_and_motion": "O 97%; bends VO₄ groups"}, {"frequency_cm-1": 463, "symmetry": "A", "area_percent_of_strongest": null, "kinetic_energy_and_motion": "O 95%; stretches La–O"}, {"frequency_cm-1": 497, "symmetry": "B", "area_percent_of_strongest": null, "kinetic_energy_and_motion": "O 81%, V 17%; stretches V–O antisymmetrically"}, {"frequency_cm-1": 516, "symmetry": "B", "area_percent_of_strongest": null, "kinetic_energy_and_motion": "O 84%; stretches V–O antisymmetrically"}, {"frequency_cm-1": 520, "symmetry": "A", "area_percent_of_strongest": null, "kinetic_energy_and_motion": "O 93%; stretches La–O"}, {"frequency_cm-1": 548, "symmetry": "A", "area_percent_of_strongest": null, "kinetic_energy_and_motion": "O 84%, V 15%"}, {"frequency_cm-1": 555, "symmetry": "B", "area_percent_of_strongest": null, "kinetic_energy_and_motion": "O 70%, V 29%"}, {"frequency_cm-1": 583, "symmetry": "B", "area_percent_of_strongest": null, "kinetic_energy_and_motion": "O 96%; stretches La–O"}, {"frequency_cm-1": 590, "symmetry": "A", "area_percent_of_strongest": null, "kinetic_energy_and_motion": "O 91%; stretches V–O"}, {"frequency_cm-1": 702, "symmetry": "A", "area_percent_of_strongest": null, "kinetic_energy_and_motion": "O 98%; stretches V–O symmetrically"}, {"frequency_cm-1": 711, "symmetry": "B", "area_percent_of_strongest": null, "kinetic_energy_and_motion": "O 67%, V 33%; stretches V–O antisymmetrically"}, {"frequency_cm-1": 767, "symmetry": "A", "area_percent_of_strongest": null, "kinetic_energy_and_motion": "O 88%; stretches V–O"}], "optical_modes_by_where_symmetry_allows_them": {"Raman and infrared": "26A + 28B"}, "mean_electronic_permittivity_in_PBEsol": null}, "structure": {"cell": {"a": 12.691, "b": 6.089, "c": 7.765, "beta": 107.44}, "sites": [["La", "2a", 0, 0, 0], ["La", "4c", 0.1879, 0.4975, 0.8554], ["La", "4c", 0.1917, 0.4996, 0.3353], ["V", "2b", 0, 0.2006, 0.5], ["V", "2b", 0, 0.7275, 0.5], ["O", "4c", 0.0015, 0.0182, 0.672], ["O", "4c", 0.0013, 0.5022, 0.3333], ["O", "4c", 0.1501, 0.2599, 0.5727], ["O", "4c", 0.1507, 0.7477, 0.5731], ["O", "4c", 0.1552, 0.7503, 0.0808], ["O", "4c", 0.1556, 0.2483, 0.0815]], "relaxed_in": "r²SCAN+U (U = 1 eV on V)", "starting_structure": "a calculated one from the Alexandria database"}, "ground_state": {"method": "r²SCAN+U", "program": "dft", "energy_above_hull_meV_per_atom": 26, "magnetic_order": "ferromagnetic", "kind_of_order_is_decided_in_this_method": false}, "notes_on_the_results": {"notes": ["Those differ slightly, which adds to the error of any difference between the runs, and can by itself fail a check.", "Its lines under 50 cm⁻¹ aren't counted among the strongest, in the shares or in the efficiencies. They lie close to the laser's own line, and their areas go nearly as the inverse square of an unsure frequency. As calculated, and in percent of the strongest line above 50 cm⁻¹, the area is 7 at 34 cm⁻¹.", "By the unsettled areas, the line of largest area above 50 cm⁻¹, at 767 cm⁻¹ and of symmetry A, has an efficiency of 28941 × 10⁻⁹ per cm and steradian, and 35% of the area of all the transverse lines above 50 cm⁻¹. Together, they have 83686 × 10⁻⁹ per cm and steradian.", "In the vibration at 767 cm⁻¹, with the largest move of an atom taken as 0.1 Å, the first-order changes of length include −0.01 to +0.12 Å for V–O (1.73 to 1.89 Å long, and changing most at 1.73), −0.08 to +0.01 Å for La–O (2.41 to 2.59 Å long, and changing most at 2.56) and −0.04 to +0.04 Å for V–V (2.88 to 3.21 Å long).", "For the three strongest lines above 50 cm⁻¹ by the unsettled areas, the sites with at least 15% of the kinetic energy are: O1 (74%) in the A line at 767 cm⁻¹; O4 (67%) and O2 (20%) in the A line at 702 cm⁻¹; O3 (63%) in the A line at 590 cm⁻¹. An element's sites are numbered in the structure's order.", "With a least direct gap of only 0.51 eV in PBEsol, the Raman strengths are rough, and in our test a gap of 1.2 eV gave ZnO the wrong strongest line. They grow fast as a gap narrows, so any error in the gap shows in them, and a laser of 2.33 eV that is near the real gap, or above it, gives other strengths, by resonance.", "A separate calculation of its harmonic spectrum, by frozen waves, found no imaginary mode at its own wavevectors.", "The remaining notes are on the crystal's structure and ground state.", "The crystal's relaxation began in space group C2/m with 19 atoms in the primitive cell, and didn't keep that symmetry.", "The magnetic order is undecided, since the lowest states are too close to rank with confidence.", "The gap depends on the order: in r²SCAN+U and on the same k-points, another state, with opposed spins and no net moment, has a gap that is 0.05 eV wider."]}, "run_times": {"this_property": ["r²SCAN+U finite-difference Γ-point phonons with their ground state (19 atoms, 72 k-points, spin-polarised): 14 min on 16 vCPUs (AMD EPYC).", "PBEsol single point (19 atoms, 36 k-points, spin-polarised): 23 s on 4 vCPUs (Intel Xeon).", "PBEsol DFPT Raman tensors and χ⁽²⁾ with their ground state (19 atoms, 48 k-points, 6×6×6 k-mesh for the field's response in a reduced basis, spin-polarised): 47 min on 16 vCPUs (AMD EPYC).", "PBEsol single point, 2 runs (19 atoms, spin-polarised): 66 s (36 k-points) and 79 s (72 k-points) on 4 vCPUs (Intel Xeon).", "PBEsol single point (19 atoms, 144 k-points, spin-polarised): 42 s on 16 vCPUs (AMD EPYC).", "PBEsol DFPT permittivity and Born charges with their ground state (19 atoms, 72 k-points, 288-point k-mesh for the field's response in a reduced basis, spin-polarised): 6.5 min on 16 vCPUs (AMD EPYC).", "PBEsol single point with band energies, 3 runs (19 atoms, 144 k-points, spin-polarised): from 36 s (bands at 10 k-points) to 69 s (bands at 157 k-points) on 16 vCPUs (AMD EPYC), summing to 2.7 min.", "Together these used 19 vCPU-hours."]}}